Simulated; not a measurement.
{"formula": "Na6MnBr8", "space_group": "Fm-3m", "property": "band gap", "method": {"name": "HSE06, without phonons or spin–orbit coupling", "program": "dft"}, "notes": ["Whether the gap is direct is judged in the zone of the magnetic cell, which is twice as large as the crystal's primitive cell and folds its bands.", "Excitations within a partly filled d shell can absorb light far below this gap.", "The remaining notes are on the crystal's structure and ground state.", "r²SCAN+U+rVV10 can choose the wrong magnetic order, or give one to a crystal that really has none."], "structure": {"cell": {"a": 11.714}, "sites": [["Na", "24d", 0, 0.25, 0.25], ["Mn", "4a", 0, 0, 0], ["Br", "8c", 0.25, 0.25, 0.25], ["Br", "24e", 0.2329, 0, 0]], "relaxed_in": "r²SCAN+U+rVV10 (U = 1.7 eV on Mn)", "starting_structure": "a calculated one, made by putting other elements into a structure from the Materials Project or the Crystallography Open Database and relaxing it with the learned potential PET-OMat"}, "values": {"band_gap_eV": 4.82, "gap_type": "direct", "least_direct_gap_eV": 4.82, "sizes_of_the_largest_moments_within_atomic_spheres_μB": {"Mn": 4.59}}, "ground_state": {"method": "r²SCAN+U+rVV10", "program": "dft", "energy_above_hull_meV_per_atom": 3, "band_gap_eV": 4.25, "magnetic_order": "antiferromagnetic"}, "notes_on_the_results": {"notes": ["The remaining notes are on the crystal's structure and ground state.", "The spins lie 8.3 Å or more apart and hardly couple, so they would be paramagnetic at all but the lowest temperatures."], "on_the_method": {"known_error": "We have no test on such salts of divalent manganese, and in our tests on ten ionic halides without moments, to which it gave 4 to 6 eV, HSE06 was 1.1 to 2.6 eV narrower than the measured band gap."}}, "run_times": {"this_property": ["HSE06 single point with band energies (30 atoms, 8 k-points, bands at 3 k-points, spin-polarised): 32 s on 32 vCPUs (Intel Xeon)."]}}